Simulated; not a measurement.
{"formula": "TeSe", "space_group": "P1", "property": "phonon spectrum", "method": {"name": "harmonic phonons by finite displacements in r²SCAN+rVV10", "program": "The DFT code for the forces and phonopy 4.13 for the dynamical matrices, with our own scripts for the force constants, their interpolation and the sums", "known_error": "In our tests of r²SCAN on insulators without moments, the highest optical frequency at Γ, without any longitudinal shift, was typically 1.3% from the measured one (91 crystals) and the entropy at 298 K 1.2% (62), with nine in ten within about 6 and 4%, but one soft polar mode was 30% too low. Those tests had phonopy's usual interpolation, and not this one, which hasn't been tested against measurement. It's least sure for the softest sound waves, which it can make too stiff or too soft, and so for the displacements, above all in layers, chains or molecules."}, "notes": ["The force constants are from frozen waves at 8 distinct wavevectors, on a superlattice that is at least 8 Å across.", "The LO–TO splitting is from Born charges and ε∞ found by perturbation theory with r²SCAN.", "The sums over the modes are given whether or not the crystal survives to each temperature, and leave out anharmonicity and thermal expansion.", "An instability between the calculated wavevectors could be missed, as could a weak one to a uniform strain.", "The Debye temperature is that of a Debye spectrum with the same mean frequency, and can lie far from the usual one, which rests on the sound waves.", "Wavevectors q are in the reciprocal axes of the conventional cell.", "The values leave out spin–orbit coupling.", "The remaining notes are on the crystal's structure and ground state.", "Without spin–orbit coupling, a narrow gap in r²SCAN+rVV10 of a compound of Sb, Te, Hg or Tl can be too wide as well as too narrow.", "With spin–orbit coupling a gap in r²SCAN+rVV10 is usually too narrow, so it needn't be nearer the real one than the gap without."], "caution": "Some of these results are doubtful; see the notes after them.", "structure": {"cell": {"a": 4.314, "b": 4.361, "c": 10.986, "alpha": 89.07, "beta": 89.46, "gamma": 61.12}, "sites": [["Te", "1a", 0, 0, 0], ["Te", "1a", 0.0043, 0.9924, 0.5149], ["Te", "1a", 0.7362, 0.7229, 0.336], ["Se", "1a", 0.5047, 0.2229, 0.1666], ["Se", "1a", 0.504, 0.23, 0.6816], ["Se", "1a", 0.7339, 0.7725, 0.8357]], "relaxed_in": "r²SCAN+rVV10", "starting_structure": "a calculated one from the Materials Project"}, "values": {"has_imaginary_modes": false, "highest_frequency_cm-1": 209, "optical_frequencies_at_gamma_cm-1": [42, 55, 63, 88, 99, 102, 108, 111, 120, 153, 165, 175, 178, 185, 204], "frequencies_at_zone_boundary_cm-1": {"q = (0, 0, 1/2)": [27, 29, 33, 35, 49, 52, 89, 98, 100, 106, 119, 124, 153, 166, 175, 180, 186, 205], "q = (0, 1/2, 0)": [40, 45, 50, 52, 53, 59, 79, 87, 97, 104, 113, 115, 145, 166, 174, 180, 184, 207], "q = (1/2, 0, 0)": [42, 46, 51, 53, 62, 64, 76, 83, 96, 102, 112, 116, 145, 164, 167, 175, 193, 205], "q = (1/2, 0, 1/2)": [42, 45, 50, 53, 60, 62, 82, 83, 94, 97, 114, 118, 146, 164, 167, 174, 192, 205], "q = (0, 1/2, 1/2)": [43, 43, 48, 52, 56, 57, 80, 82, 96, 105, 112, 117, 146, 166, 173, 179, 184, 206], "q = (1/2, 1/2, 1/2)": [43, 45, 50, 51, 63, 65, 81, 87, 93, 98, 111, 120, 144, 164, 166, 176, 189, 207], "q = (1/2, 1/2, 0)": [46, 48, 51, 54, 63, 67, 76, 79, 100, 104, 108, 116, 143, 162, 165, 179, 188, 209]}, "dispersion_cm-1": {"(ζ, 0, 0)": {"ζ = 0": [0, 0, 0, 42, 55, 63, 88, 100, 103, 109, 118, 127, 153, 166, 176, 178, 185, 204], "ζ = 1/8*": [20, 23, 25, 47, 55, 62, 85, 96, 102, 109, 117, 125, 153, 166, 175, 177, 184, 204], "ζ = 1/4*": [34, 40, 45, 52, 57, 62, 81, 88, 100, 106, 116, 120, 151, 166, 174, 175, 187, 204], "ζ = 3/8*": [40, 47, 49, 55, 58, 63, 79, 83, 97, 103, 114, 117, 147, 165, 169, 174, 191, 205], "ζ = 1/2": [42, 46, 51, 53, 62, 64, 76, 83, 96, 102, 112, 116, 145, 164, 167, 175, 193, 205]}, "(0, ζ, 0)": {"ζ = 0": [0, 0, 0, 43, 56, 63, 88, 99, 103, 108, 111, 128, 153, 166, 175, 178, 185, 204], "ζ = 1/8*": [20, 21, 23, 46, 56, 62, 86, 97, 101, 108, 112, 125, 152, 166, 175, 177, 185, 204], "ζ = 1/4*": [34, 38, 39, 50, 56, 59, 84, 91, 99, 106, 113, 120, 150, 166, 175, 177, 184, 205], "ζ = 3/8*": [40, 45, 49, 49, 55, 58, 81, 87, 97, 104, 113, 116, 147, 166, 174, 179, 184, 206], "ζ = 1/2": [40, 45, 50, 52, 53, 59, 79, 87, 97, 104, 113, 115, 145, 166, 174, 180, 184, 207]}, "(0, 0, ζ)": {"ζ = 0": [0, 0, 0, 42, 55, 63, 88, 100, 107, 108, 112, 121, 153, 165, 178, 178, 185, 204], "ζ = 1/8*": [8, 9, 14, 42, 52, 64, 88, 99, 105, 110, 113, 121, 153, 165, 177, 178, 185, 204], "ζ = 1/4*": [16, 17, 27, 39, 46, 64, 88, 98, 103, 109, 116, 122, 153, 166, 176, 179, 185, 205], "ζ = 3/8*": [23, 24, 36, 40, 40, 59, 88, 98, 101, 107, 118, 123, 153, 166, 176, 180, 186, 205], "ζ = 1/2": [27, 29, 33, 35, 49, 52, 89, 98, 100, 106, 119, 124, 153, 166, 175, 180, 186, 205]}}, "density_of_states": {"bin_width_cm-1": 20, "percent_of_modes": [0, 4, 25, 7, 15, 15, 2, 6, 17, 6, 6]}, "mean_frequency_cm-1": 109, "mean_frequency_by_element_cm-1": {"Te": 95, "Se": 123}, "debye_temperature_of_the_mean_frequency_K": 208, "widest_gap_cm-1": 13, "branch_groups": [{"branches": 6, "range_cm-1": [0, 67], "kinetic_energy_percent": {"Te": 61, "Se": 39}}, {"branches": 6, "range_cm-1": [76, 130], "kinetic_energy_percent": {"Te": 51, "Se": 49}}, {"branches": 1, "range_cm-1": [143, 153], "kinetic_energy_percent": {"Te": 90, "Se": 10}}, {"branches": 4, "range_cm-1": [162, 193], "kinetic_energy_percent": {"Se": 68, "Te": 32}}, {"branches": 1, "range_cm-1": [203, 209], "kinetic_energy_percent": {"Se": 91}}], "zero_point_energy_meV_per_atom": 20.2, "vibrational_free_energy_meV_per_atom": {"50 K": 19, "100 K": 11, "200 K": -18, "298 K": -59, "600 K": -229, "1000 K": -515}, "vibrational_entropy_J_per_K_mol_atoms": {"50 K": 8.5, "100 K": 20.0, "200 K": 35.3, "298 K": 44.8, "600 K": 62.0, "1000 K": 74.7}, "isochoric_heat_capacity_J_per_K_mol_atoms": {"50 K": 12.8, "100 K": 20.0, "200 K": 23.5, "298 K": 24.3, "600 K": 24.8, "1000 K": 24.9}, "isochoric_specific_heat_at_298_K_J_per_g_K": 0.235, "mean_on_site_force_constant_N_per_m": {"Te": 84, "Se": 84}, "rms_displacement_along_one_axis_at_298_K_Å": {"Te": 0.117, "Se": 0.123}, "rms_displacement_along_one_axis_at_0_K_Å": {"Te": 0.043, "Se": 0.048}, "rms_displacement_by_axis_at_298_K_Å": {"Te": {"a": 0.122, "b": 0.123, "c": 0.103}, "Se": {"a": 0.127, "b": 0.135, "c": 0.103}}}, "ground_state": {"method": "r²SCAN+rVV10", "program": "dft", "energy_above_hull_meV_per_atom": 2, "magnetic_order": "none"}, "notes_on_the_results": {"notes": ["For the interpolation, each force constant, apart from the dipoles' part, which is summed by Ewald's method, is shared among its pair's periodic images, with weights that fall as the seventh power of their distance, and the shares are then adjusted to meet Born and Huang's conditions of rotational invariance and zero stress. That leaves the modes at the superlattice's own wavevectors as they were calculated.", "The optical frequencies at Γ are without the shift of the longitudinal modes, which takes none above the highest.", "The zone's boundary is listed only where a wave doubles the cell. The softest mode there has 81% of its kinetic energy on Te and 19% on Se, and moves the atoms mostly along b. Te moves furthest.", "The displacements are rough, since they rest on long waves that slide layers, chains or molecules past one another.", "The dispersion's lines are in the reciprocal axes of the conventional cell, and run from Γ up to the wave that doubles the primitive cell. A point with * is interpolated, which is least sure for the lowest branches, and can make a real mode imaginary, or an imaginary one real. At ζ = 0 the longitudinal modes have their shift for that direction. On a superlattice under 10 Å across, a low mode with * can be off by half or more, as one was in our test of HfVGe."]}, "run_times": {"this_property": ["r²SCAN+rVV10 single point, 163 runs: from 13 s (6 atoms, 320 k-points) to 65 s (12 atoms, 160 k-points) on 16 vCPUs, summing to 82 min.", "r²SCAN DFPT permittivity and Born charges with their ground state (6 atoms, 252 k-points, further k-points of its own for the field's response): 2.3 min on 16 vCPUs (AMD EPYC).", "phonopy, phonon spectrum and thermal properties from given force constants (6 atoms): 2 s on 4 vCPUs (AMD EPYC).", "phonopy, phonon spectrum and thermal properties from given force constants (6 atoms): 9 s on 1 vCPU (Intel Xeon).", "phonopy, phonon density of states from given force constants (6 atoms): 3 s on 1 vCPU (Intel Xeon).", "phonopy, phonon dispersion from given force constants (6 atoms): 1 s on 1 vCPU (Intel Xeon).", "Together these used 22 vCPU-hours."]}}